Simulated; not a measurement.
{"formula": "Fr2KCuF6", "space_group": "Fm-3m", "property": "relaxed structure and formation energy", "method": {"name": "r²SCAN", "program": "dft", "known_error": "On oxides and halides in our tests, it missed measured formation enthalpies by 0.07 eV per atom and volumes by 1% on average."}, "notes": ["A learned potential took the relaxation's first steps, and DFT finished it. No distortion of lower symmetry was looked for, except any that an order of spins or orbitals brings, so the crystal may be unstable against one.", "The values with spin–orbit coupling rest on a further run, with no atom moved and the spins started along c. All the others leave it out.", "The hull is built from a list of measured and predicted phases of these elements, in the same method. Most of those were relaxed by a learned potential and then loosely by DFT, which in a few left the potential's cell as it was.", "The formation energy is relative to bcc Fr (a calculated form, as the solid has never been made), bcc K, fcc Cu and F₂ molecules.", "Our list of phases has no other structure of this formula, so none was compared.", "Nearly all the compounds of Fr from which the hull is built are copies of like elements' compounds, so a missing competing phase is likelier than usual.", "Francium has no stable isotope, so this crystal is radioactive.", "Its gap is called direct or indirect in the zone of the magnetic cell, which is twice as large as the crystal's primitive cell and folds its bands.", "r²SCAN can choose the wrong magnetic order, or give one to a crystal that really has none."], "caution": "Some of these results are doubtful; see the notes after them.", "structure": {"cell": {"a": 9.057}, "sites": [["Fr", "8c", 0.25, 0.25, 0.25], ["K", "4a", 0, 0, 0], ["Cu", "4b", 0.5, 0.5, 0.5], ["F", "24e", 0.2894, 0, 0]], "relaxed_in": "r²SCAN", "before_relaxation": {"source": "a guess, made by putting other elements into another crystal's structure, with its cell estimated from like compounds, by learned potentials and a fit to DFT's volumes", "space_group": "Fm-3m", "cell": {"a": 9.081}, "sites": [["Fr", "8c", 0.25, 0.25, 0.25], ["K", "4a", 0, 0, 0], ["Cu", "4b", 0.5, 0.5, 0.5], ["F", "24e", 0.2857, 0, 0]]}}, "values": {"formation_energy_eV_per_atom": -2.561, "energy_above_hull_meV_per_atom": 0, "band_gap_eV": 2.3, "gap_is_direct": true, "least_direct_gap_eV": 2.3, "density_g_per_cm3": 5.92, "volume_Å3_per_atom": 18.58, "magnetic_order": "antiferromagnetic", "kind_of_order_is_decided_in_this_method": true, "net_moment_μB_per_formula_unit": 0.0, "formation_energy_with_spin_orbit_eV_per_atom": -2.561, "band_gap_with_spin_orbit_eV": 2.27, "dimensions_of_bonding": 3, "is_polar": false, "nearest_neighbours_Å": {"Cu–F": 1.91, "K–F": 2.62, "Fr–F": 3.22}, "neighbours": {"Fr": "12 F at 3.22 Å [distorted FrF₁₂ cuboctahedron]", "K": "6 F at 2.62 Å [KF₆ octahedron]", "Cu": "6 F at 1.91 Å [CuF₆ octahedron]", "F": "1 Cu at 1.91 Å, 1 K at 2.62 Å and 4 Fr at 3.22 Å"}, "shortest_distances_of_other_pairs_Å": {"Fr–K": 3.92, "Fr–Cu": 3.92}, "lowest_mixture_of_other_formulas": [{"formula": "Fr3CuF6", "space_group": "P-1", "share_of_atoms": 0.667, "formation_energy_eV_per_atom": -2.495, "structure_is_by_analogy": true}, {"formula": "K3CuF6", "space_group": "P2_1/c", "share_of_atoms": 0.333, "formation_energy_eV_per_atom": -2.57, "structure_is_from": "Alexandria"}], "energy_above_that_mixture_meV_per_atom": -40}, "notes_on_the_results": {"notes": ["The lowest orders that were compared lie within 1 meV per magnetic atom of each other, so in this method the crystal would order only below about 10 K, if at all, unless other pairs of spins couple more strongly.", "The relaxed crystal is itself among the listed phases, one built by analogy with a form of Cs₂KCuF₆.", "Without a U, the gap in r²SCAN of a compound with moments on an open d shell can be several times too narrow."]}, "run_times": {"relaxation_and_ground_state": ["The learned potential PET-MAD, first guess at the structure, which DFT may not use (10 atoms): 11 s on 4 vCPUs (AMD EPYC).", "r²SCAN single point, 7 runs: from 2 s (10 atoms, 3×3×3 k-mesh, light settings) to 18 s (20 atoms, 32 k-points, spin-polarised, light settings) on 4 vCPUs, summing to 76 s.", "r²SCAN single point (20 atoms, 108 k-points, spin-polarised): 19 s on 16 vCPUs (Intel Xeon).", "r²SCAN relaxation (10 atoms, 4×4×4 k-mesh, spin-polarised, 5 steps): 42 s on 4 vCPUs (Intel Xeon).", "r²SCAN single point with band energies, 2 runs (20 atoms, 108 k-points, spin-polarised): 15 s (bands at 28 k-points) and 43 s (bands at 40 k-points) on 16 vCPUs.", "r²SCAN single point with band energies (20 atoms, 25 k-points, bands at 9 k-points, spin-polarised): 28 s on 4 vCPUs (AMD EPYC).", "r²SCAN+SOC single point with band energies (20 atoms, 25 k-points, bands at 9 k-points): 77 s on 16 vCPUs (AMD EPYC).", "Together these used 52 vCPU-minutes."]}}